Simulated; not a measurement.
{"formula": "GaVO4", "space_group": "C2/m", "property": "shifts of the vibrations at Γ with pressure", "method": {"name": "harmonic modes at Γ, from force constants by perturbation theory in r²SCAN, in cells with 2% less and more volume, with the shape and atoms relaxed", "program": "The DFT code, with our own scripts for the modes and their slopes", "known_error": "In our tests on 14 insulators without moments, half of 62 measured slopes, all under 10 cm⁻¹ per GPa, were met within 0.4, and nine in ten within 1.1."}, "notes": ["A Grüneisen parameter is −d ln ν/d ln V, and a slope is that times the frequency over the bulk modulus, both at zero pressure and 0 K.", "In our tests, two codes' Grüneisen parameters differed by up to 0.15 for lines above 170 cm⁻¹, and mostly by up to 0.4 for those from 90 to 150, and none under 90 was compared. For a line near 90 cm⁻¹ that pressure softens fast, they were −5.9 and −4.4.", "Polar modes are taken at their transverse frequencies.", "The cell's angles change too, so the axes' changes needn't add up to the volume's.", "The remaining notes are on the crystal's structure and ground state.", "In our tests on thirteen oxides of pentavalent V, the gap in r²SCAN was from 13% narrower than the measured one to 30% wider, and more often wider."], "structure": {"cell": {"a": 12.028, "b": 3.615, "c": 6.548, "beta": 107.58}, "sites": [["Ga", "4i", 0.1991, 0, 0.3076], ["V", "4i", 0.0996, 0, 0.7348], ["O", "4i", 0.0488, 0, 0.3491], ["O", "4i", 0.1366, 0, 0.9978], ["O", "4i", 0.2557, 0, 0.6515], ["O", "4i", 0.3712, 0, 0.3046]], "relaxed_in": "r²SCAN", "starting_structure": "a calculated one from the Alexandria database"}, "values": {"highest_mode_slope_cm-1_per_GPa": 3.2, "highest_mode_gruneisen_parameter": 0.5, "least_gruneisen_parameter_of_modes_from_50_cm-1": null, "modes": [{"frequency_cm-1": 97, "symmetry": "Bg", "allowed_in": "Raman", "gruneisen_parameter": -2.5, "slope_cm-1_per_GPa": -1.6, "kinetic_energy_and_motion": "V 92%"}, {"frequency_cm-1": 128, "symmetry": "Au", "allowed_in": "infrared", "gruneisen_parameter": -1.5, "slope_cm-1_per_GPa": -1.2, "kinetic_energy_and_motion": "V 68%, Ga 26%"}, {"frequency_cm-1": 140, "symmetry": "Ag", "allowed_in": "Raman", "gruneisen_parameter": 3.9, "slope_cm-1_per_GPa": 3.6, "kinetic_energy_and_motion": "Ga 48%, V 27%, O 25%"}, {"frequency_cm-1": 148, "symmetry": "Ag", "allowed_in": "Raman", "gruneisen_parameter": 1.6, "slope_cm-1_per_GPa": 1.6, "kinetic_energy_and_motion": "Ga 59%, V 23%, O 18%"}, {"frequency_cm-1": 160, "symmetry": "Ag", "allowed_in": "Raman", "gruneisen_parameter": -0.5, "slope_cm-1_per_GPa": -0.5, "kinetic_energy_and_motion": "O 84%"}, {"frequency_cm-1": 192, "symmetry": "Bg", "allowed_in": "Raman", "gruneisen_parameter": 0.91, "slope_cm-1_per_GPa": 1.2, "kinetic_energy_and_motion": "Ga 77%, O 19%"}, {"frequency_cm-1": 198, "symmetry": "Bu", "allowed_in": "infrared", "gruneisen_parameter": null, "slope_cm-1_per_GPa": null, "kinetic_energy_and_motion": "O 76%, Ga 19%"}, {"frequency_cm-1": 205, "symmetry": "Bu", "allowed_in": "infrared", "gruneisen_parameter": 3.8, "slope_cm-1_per_GPa": 5.2, "kinetic_energy_and_motion": "Ga 57%, O 34%"}, {"frequency_cm-1": 259, "symmetry": "Au", "allowed_in": "infrared", "gruneisen_parameter": -0.94, "slope_cm-1_per_GPa": -1.6, "kinetic_energy_and_motion": "O 73%, Ga 23%"}, {"frequency_cm-1": 259, "symmetry": "Bu", "allowed_in": "infrared", "gruneisen_parameter": 0.54, "slope_cm-1_per_GPa": 0.9, "kinetic_energy_and_motion": "O 99%"}, {"frequency_cm-1": 260, "symmetry": "Ag", "allowed_in": "Raman", "gruneisen_parameter": 3.72, "slope_cm-1_per_GPa": 6.4, "kinetic_energy_and_motion": "Ga 47%, O 36%, V 17%"}, {"frequency_cm-1": 261, "symmetry": "Bg", "allowed_in": "Raman", "gruneisen_parameter": -0.87, "slope_cm-1_per_GPa": -1.5, "kinetic_energy_and_motion": "O 99%"}, {"frequency_cm-1": 275, "symmetry": "Bg", "allowed_in": "Raman", "gruneisen_parameter": 0.13, "slope_cm-1_per_GPa": 0.2, "kinetic_energy_and_motion": "O 88%"}, {"frequency_cm-1": 278, "symmetry": "Au", "allowed_in": "infrared", "gruneisen_parameter": 0.35, "slope_cm-1_per_GPa": 0.6, "kinetic_energy_and_motion": "O 99%"}, {"frequency_cm-1": 308, "symmetry": "Ag", "allowed_in": "Raman", "gruneisen_parameter": 1.5, "slope_cm-1_per_GPa": 3.1, "kinetic_energy_and_motion": "O 57%, Ga 29%"}, {"frequency_cm-1": 330, "symmetry": "Bu", "allowed_in": "infrared", "gruneisen_parameter": 0.87, "slope_cm-1_per_GPa": 1.9, "kinetic_energy_and_motion": "O 85%"}, {"frequency_cm-1": 333, "symmetry": "Bu", "allowed_in": "infrared", "gruneisen_parameter": 2.49, "slope_cm-1_per_GPa": 5.5, "kinetic_energy_and_motion": "O 55%, Ga 32%"}, {"frequency_cm-1": 354, "symmetry": "Ag", "allowed_in": "Raman", "gruneisen_parameter": 0.43, "slope_cm-1_per_GPa": 1.0, "kinetic_energy_and_motion": "O 90%"}, {"frequency_cm-1": 405, "symmetry": "Bu", "allowed_in": "infrared", "gruneisen_parameter": 0.36, "slope_cm-1_per_GPa": 1.0, "kinetic_energy_and_motion": "O 63%, V 36%"}, {"frequency_cm-1": 410, "symmetry": "Ag", "allowed_in": "Raman", "gruneisen_parameter": 0.74, "slope_cm-1_per_GPa": 2.0, "kinetic_energy_and_motion": "O 93%"}, {"frequency_cm-1": 446, "symmetry": "Ag", "allowed_in": "Raman", "gruneisen_parameter": 1.21, "slope_cm-1_per_GPa": 3.6, "kinetic_energy_and_motion": "O 88%"}, {"frequency_cm-1": 452, "symmetry": "Bu", "allowed_in": "infrared", "gruneisen_parameter": 1.29, "slope_cm-1_per_GPa": 3.9, "kinetic_energy_and_motion": "O 61%, V 37%"}, {"frequency_cm-1": 468, "symmetry": "Ag", "allowed_in": "Raman", "gruneisen_parameter": 1.53, "slope_cm-1_per_GPa": 4.7, "kinetic_energy_and_motion": "O 80%, V 15%"}, {"frequency_cm-1": 481, "symmetry": "Bg", "allowed_in": "Raman", "gruneisen_parameter": 1.57, "slope_cm-1_per_GPa": 5.0, "kinetic_energy_and_motion": "O 95%; stretches V–O"}, {"frequency_cm-1": 488, "symmetry": "Au", "allowed_in": "infrared", "gruneisen_parameter": 1.72, "slope_cm-1_per_GPa": 5.6, "kinetic_energy_and_motion": "O 95%; stretches V–O"}, {"frequency_cm-1": 493, "symmetry": "Bu", "allowed_in": "infrared", "gruneisen_parameter": 0.36, "slope_cm-1_per_GPa": 1.2, "kinetic_energy_and_motion": "O 88%"}, {"frequency_cm-1": 504, "symmetry": "Ag", "allowed_in": "Raman", "gruneisen_parameter": 0.33, "slope_cm-1_per_GPa": 1.1, "kinetic_energy_and_motion": "O 66%, V 29%"}, {"frequency_cm-1": 743, "symmetry": "Au", "allowed_in": "infrared", "gruneisen_parameter": 1.09, "slope_cm-1_per_GPa": 5.4, "kinetic_energy_and_motion": "O 92%"}, {"frequency_cm-1": 798, "symmetry": "Bg", "allowed_in": "Raman", "gruneisen_parameter": 1.05, "slope_cm-1_per_GPa": 5.6, "kinetic_energy_and_motion": "O 94%"}, {"frequency_cm-1": 843, "symmetry": "Ag", "allowed_in": "Raman", "gruneisen_parameter": 0.57, "slope_cm-1_per_GPa": 3.2, "kinetic_energy_and_motion": "O 80%, V 20%; stretches V–O"}, {"frequency_cm-1": 871, "symmetry": "Bu", "allowed_in": "infrared", "gruneisen_parameter": 0.39, "slope_cm-1_per_GPa": 2.3, "kinetic_energy_and_motion": "O 85%, V 15%; stretches V–O"}, {"frequency_cm-1": 960, "symmetry": "Ag", "allowed_in": "Raman", "gruneisen_parameter": 0.61, "slope_cm-1_per_GPa": 3.9, "kinetic_energy_and_motion": "O 84%, V 16%; stretches V–O"}, {"frequency_cm-1": 964, "symmetry": "Bu", "allowed_in": "infrared", "gruneisen_parameter": 0.5, "slope_cm-1_per_GPa": 3.2, "kinetic_energy_and_motion": "O 86%; stretches V–O"}], "bulk_modulus_GPa": 151, "percent_change_of_axes_for_1_percent_of_volume": {"a": 0.23, "b": 0.14, "c": 0.62}}, "ground_state": {"method": "r²SCAN", "program": "dft", "energy_above_hull_meV_per_atom": 24, "magnetic_order": "none"}, "notes_on_the_results": {"notes": ["The line at 198 cm⁻¹ moves too unevenly on the two sides to have a single slope. Squeezing and stretching give Grüneisen parameters of 1.46 and 0.54. Any other figure for such a line is the mean of the two sides', and counts as no value.", "A separate calculation of its harmonic spectrum, by frozen waves, found no imaginary mode at its own wavevectors.", "The remaining notes are on the crystal's structure and ground state.", "The crystal lies 24 meV per atom above another structure of this formula, one built by analogy with a form of InVO₄, in space group Cmcm."]}, "run_times": {"this_property": ["r²SCAN relaxation in a fixed cell, 9 runs (12 atoms, 288 k-points): from 12 s (4 steps) to 19 s (6 steps) on 16 vCPUs (AMD EPYC), summing to 2.3 min.", "r²SCAN DFPT Γ-point phonons with their ground state, 3 runs (12 atoms, 108 k-points): 28 to 32 s each on 16 vCPUs (Intel Xeon), summing to 91 s.", "Together these used 61 vCPU-minutes."]}}